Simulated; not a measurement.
{"formula": "LaCuO3", "space_group": "Ama2", "property": "electronic permittivity and Born charges", "method": {"name": "HSE06 perturbation theory, with the ions held, on the structure from r²SCAN", "program": "dft", "known_error": "In our tests of HSE06 on 19 crystals without moments, the electronic permittivity was typically 2% from the measured one, and at worst 35% too low."}, "notes": ["The indices and the reflectance, at normal incidence, hold well below the gap and above the vibrations, and the polarisability is by Clausius and Mossotti's relation. A single permittivity is a mean over directions, and the single index and the reflectance follow from the mean electronic permittivity. The principal indices are listed lowest first, and the birefringence is their spread.", "Tensors have x along a and y in the plane of a and b, and a Born tensor is that of the atom at its site's listed position, with a row for each direction of the field. An element's sites are numbered in the structure's order.", "The structure's stability wasn't tested in HSE06.", "The remaining notes are on the crystal's structure and ground state.", "In our tests on oxides and fluorides of Cu or Ag that is beyond divalent, the gap in r²SCAN was typically 45 to 65% narrower than HSE06's, which may itself be too wide."], "caution": "Some of these results are doubtful; see the notes after them.", "values": {"electronic_permittivity": 5.08, "refractive_index": 2.25, "principal_refractive_indices": [1.99, 2.235, 2.505], "birefringence": 0.515, "reflectance_below_the_gap": 0.148, "electronic_polarisability_Å3_per_formula_unit": 9.56, "electronic_permittivity_tensor": [[6.27, 0, 0], [0, 4.99, 0], [0, 0, 3.96]], "born_charges_e": [{"site": "La", "mean": 4.31, "tensor": [[4.15, 0, 0], [0, 4.44, 0.19], [0, 0.88, 4.33]]}, {"site": "Cu", "mean": 1.81, "tensor": [[3.0, 0, 0], [0, 1.72, 1.04], [0, 0.49, 0.72]]}, {"site": "O1", "mean": -1.86, "tensor": [[-2.41, 1.02, 0], [0.47, -2.11, 0], [0, 0, -1.07]]}, {"site": "O2", "mean": -2.13, "tensor": [[-2.36, -0.62, -0.51], [-0.4, -2.03, -0.22], [-0.29, -0.02, -1.99]]}]}, "structure": {"cell": {"a": 5.423, "b": 12.742, "c": 4.024}, "sites": [["La", "4b", 0.25, 0.1642, 0], ["Cu", "4b", 0.25, 0.4239, 0.1439], ["O", "4a", 0, 0, 0.8568], ["O", "8c", 0.0178, 0.3345, 0.9909]], "relaxed_in": "r²SCAN", "starting_structure": "a calculated one from the Alexandria database"}, "ground_state": {"method": "r²SCAN", "program": "dft", "energy_above_hull_meV_per_atom": 23, "magnetic_order": "none"}, "notes_on_the_results": {"notes": ["Where the gap without exact exchange is narrow or closed, as it is here, HSE06's electronic permittivity can be far off.", "The remaining notes are on the crystal's structure and ground state.", "The crystal lies 23 meV per atom above another structure of this formula, a measured one (COD 1551940) in space group R-3c."]}, "run_times": {"this_property": ["HSE06 single point (10 atoms, 72 k-points): 41 s on 16 vCPUs (AMD EPYC).", "HSE06 DFPT permittivity and Born charges with their ground state (10 atoms, 72 k-points): 16 min on 16 vCPUs (AMD EPYC).", "Together these used 4.4 vCPU-hours."]}}